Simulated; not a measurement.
{"formula": "YCu3Se3", "space_group": "R-3", "property": "spin–orbit splittings at the band edges", "method": {"name": "r²SCAN with spin–orbit coupling", "program": "dft", "known_error": "In our tests on 11 semiconductors with no atom heavier than tellurium, r²SCAN's split-off energies were typically 5% under the measured ones (in Carrier and Wei, arXiv:cond-mat/0403409), while its gaps are usually too narrow, and its spin splittings have had only one test against measurement (Sakano et al., arXiv:1205.3005)."}, "notes": ["The bands, and so the gap, were made self-consistent with spin–orbit coupling, with no atom moved.", "The crystal has an inversion, which with time reversal keeps every level twofold, so no band's spins are split.", "Coordinates of k are in the reciprocal axes of the conventional cell.", "The remaining notes are on the crystal's structure and ground state.", "r²SCAN puts Cu's and Ag's filled d levels too high, so such a compound's gap is typically 0.6 to 1.1 eV too narrow, and can close."], "structure": {"cell": {"a": 6.95, "c": 19.821}, "sites": [["Y", "6c", 0, 0, 0.1663], ["Cu", "18f", 0.004, 0.3537, 0.6257], ["Se", "18f", 0.0018, 0.3246, 0.4175]], "relaxed_in": "r²SCAN", "starting_structure": "a calculated one from the Materials Project"}, "values": {"r²SCAN_gap_without_the_coupling_eV": 1.37, "r²SCAN_gap_with_the_coupling_eV": 1.3, "valence_top_at": "Γ", "conduction_bottom_at": "zone-boundary point k = (0.5, 0, 0.5)", "valence_split_off_energy_eV": 0.18, "valence_spin_splitting_meV": 0, "valence_spin_splitting_coefficient_α_eV_Å": 0, "conduction_spin_splitting_meV": 0, "conduction_spin_splitting_coefficient_α_eV_Å": 0}, "measured": ["Measured on Cu3YSe3 (trigonal, P-3): band gap 0.88 eV (thermal gap from conductivity)."], "ground_state": {"method": "r²SCAN", "program": "dft", "energy_above_hull_meV_per_atom": 17, "magnetic_order": "none"}, "notes_on_the_results": {"notes": ["Without the coupling, the valence edge at Γ has three levels within 196 meV. With it, the second pair of levels there lies 99 meV lower than the first, and the third 302 meV lower. That fits one threefold level which the crystal field has split, with a split-off energy of 181 meV, though the levels' orbitals weren't examined.", "Without the coupling, the conduction edge isn't a threefold level that lies clear of the other bands, so it gets no split-off energy."]}, "run_times": {"this_property": ["r²SCAN+SOC single point with band energies (14 atoms, 50 k-points, with a search for the band edges over many further k-points): 14 s on 16 vCPUs (AMD EPYC)."]}}